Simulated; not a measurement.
{"formula": "C24H20N6O2", "space_group": "P-1", "property": "band gap", "method": {"name": "HSE06, without phonons or spin–orbit coupling, but for the values that name the coupling", "program": "dft", "known_error": ""}, "notes": ["Coordinates of k are in the reciprocal axes of the conventional cell."], "structure": {"cell": {"a": 7.023, "b": 8.891, "c": 9.116, "alpha": 116.9, "beta": 90.93, "gamma": 109.73}, "sites": [["C", "2i", 0.0351, 0.0684, 0.3885], ["C", "2i", 0.1567, 0.968, 0.5641], ["C", "2i", 0.1556, 0.5376, 0.6998], ["C", "2i", 0.1908, 0.0382, 0.4531], ["C", "2i", 0.1784, 0.4641, 0.8014], ["C", "2i", 0.2466, 0.5787, 0.975], ["C", "2i", 0.2503, 0.3272, 0.0315], ["C", "2i", 0.2523, 0.824, 0.9254], ["C", "2i", 0.2826, 0.5104, 0.0887], ["C", "2i", 0.2824, 0.7632, 0.0359], ["C", "2i", 0.3526, 0.6246, 0.2623], ["C", "2i", 0.3596, 0.3884, 0.2948], ["H", "2i", 0.0609, 0.1192, 0.2995], ["H", "2i", 0.1074, 0.4504, 0.5646], ["H", "2i", 0.1452, 0.319, 0.742], ["H", "2i", 0.1929, 0.2259, 0.8995], ["H", "2i", 0.2545, 0.8483, 0.6645], ["H", "2i", 0.2786, 0.9672, 0.9727], ["H", "2i", 0.3414, 0.0705, 0.4199], ["H", "2i", 0.3377, 0.8619, 0.1679], ["H", "2i", 0.3797, 0.7688, 0.322], ["H", "2i", 0.3977, 0.3415, 0.3783], ["O", "2i", 0.3118, 0.939, 0.6236], ["N", "2i", 0.1921, 0.7146, 0.759], ["N", "2i", 0.2879, 0.2654, 0.1327], ["N", "2i", 0.3911, 0.565, 0.365]], "relaxed_in": "r²SCAN+rVV10", "starting_structure": "a measured one from the Crystallography Open Database"}, "values": {"band_gap_eV": 2.74, "gap_type": "indirect, but nearly direct", "valence_top_at": "zone-boundary point k = (0.5, 0, −0.5)", "conduction_bottom_at": "zone-boundary point k = (0.5, −0.5, 0)", "least_direct_gap_eV": 2.75, "least_direct_gap_at": "zone-boundary point k = (0.5, −0.5, 0)", "band_gap_with_spin_orbit_eV": 2.74}, "ground_state": {"method": "r²SCAN+rVV10", "program": "dft", "energy_above_hull_meV_per_atom": 230, "band_gap_eV": 1.88, "magnetic_order": "none"}, "notes_on_the_results": {"notes": ["Spin–orbit coupling doesn't change the gap in r²SCAN on this structure, and so is taken not to change HSE06's.", "The remaining notes are on the crystal's structure and ground state.", "Its volume ends 8% smaller than in the measured structure from which it began. The calculation leaves out thermal and zero-point expansion."]}, "run_times": {"this_property": ["HSE06 single point with band energies (52 atoms, 24 k-points, bands at 4 k-points): 29 s on 32 vCPUs (AMD EPYC).", "r²SCAN single point, 2 runs (52 atoms): 7 s (24 k-points) and 19 s (96 k-points) on 16 vCPUs.", "r²SCAN single point with band energies, 3 runs (52 atoms, 24 k-points): from 9 s (bands at 15 k-points) to 19 s (bands at 107 k-points) on 16 vCPUs, summing to 42 s.", "r²SCAN+SOC single point with band energies (52 atoms, 24 k-points, with a search for the band edges over many further k-points): 72 s on 16 vCPUs (Intel Xeon).", "Together these used 53 vCPU-minutes.", "Of these, the runs added for a study of the band edges with spin–orbit coupling (methods run: r²SCAN, r²SCAN+SOC) used 37 vCPU-minutes.", "A calculation may also rest on runs that weren't added for it."]}}